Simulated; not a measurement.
{"formula": "Al4CO4", "space_group": "Cmc2_1", "property": "point defect", "of": {"defect": "interstitial H"}, "method": {"name": "r²SCAN supercell at one k-point, searched from several starting structures in PBEsol, corrected for its size, and set against HSE06's band edges", "program": "VASP 6.6.1, with our DFT code for the band edges and the permittivity, and pydefect 0.10.1 for the correction", "known_error": "Hydrogen's levels were 0.07 eV from measured ones on average in eight semiconductors, though in wide gaps it came out deep where a shallow state is also seen; formation energies were 0.5 eV off for Schottky and Frenkel pairs, nearly all in halides, and a like calculation of neutral oxygen vacancies was 0.8 eV off."}, "notes": ["Charges from +1 to −1 were calculated, in a supercell of 72 atoms whose images lie 10.3 Å apart. There, at one mean-value k-point, away from Γ, VASP relaxed twelve defect structures with PBEsol, and then, with r²SCAN, the best at each charge that the defect held. A relaxation stops, often at its first step in the second functional, once it is predicted to gain under 4 meV more in the first or 8 meV in the second, and that gain is counted. One that runs out of steps may have up to 50 meV left. The size correction (after Kumagai and Oba) uses a static permittivity of 5.7 to 6.3 by axis.", "Only its likeliest places were calculated, so a lower one may have been missed. Only the nearest neighbours are listed, so longer bonds may be left out. HSE06 often makes so wide a gap too narrow, by a few tenths of an eV or, in the widest, by over 2 eV, so levels may lie further from one edge or both than is given, and one just inside the true gap may be missed. The edges' error also passes into the formation energies of charged states, and of those with a shallow or localised carrier.", "The remaining notes are on the crystal's structure and ground state.", "The gap in r²SCAN is typically 20 to 30% too narrow, by our tests."], "structure": {"cell": {"a": 5.738, "b": 8.539, "c": 9.095}, "sites": [["Al", "4a", 0, 0.0619, 0], ["Al", "4a", 0, 0.3986, 0.0804], ["Al", "8b", 0.2288, 0.3359, 0.7904], ["C", "4a", 0, 0.1952, 0.1747], ["O", "4a", 0, 0.1952, 0.8448], ["O", "4a", 0, 0.4418, 0.7008], ["O", "8b", 0.2449, 0.0652, 0.4661]], "relaxed_in": "r²SCAN", "starting_structure": "a measured one from the Crystallography Open Database"}, "values": {"host_band_gap_eV": 5.18, "stable_charges": [1, -1], "transition_levels": [{"charges": "+1/-1", "above_valence_band_eV": 3.58, "below_conduction_band_eV": 1.6}], "formation_energy_with_fermi_level_at_valence_band_top_eV": {"+1": -1.44, "0": 2.78, "-1": 5.72}, "formation_energy_with_fermi_level_in_mid_gap_eV": 1.16, "growth_for_these_energies": {"favours_the_defect": "most", "chemical_potentials_from_elements_at_0_K_eV": {"H": -0.71}, "in_equilibrium_with": ["H₂ gas at 1000 K and 1 bar"]}}, "ground_state": {"method": "r²SCAN", "program": "our DFT code", "energy_above_hull_meV_per_atom": 0, "magnetic_order": "none"}, "notes_on_the_results": {"notes": ["Aligned by the mean electrostatic potential, HSE06's valence-band top lies 0.62 eV below r²SCAN's, and its conduction-band bottom 0.22 eV above r²SCAN's, whose gap is 4.35 eV with the supercell's settings. Unless it is said below, a deep level stays put while those edges move, so its depth changes by that edge's shift.", "The level (+1/−1) takes more than one electron at once (negative U), and there the charge 0 lies 0.63 eV higher.", "At a charge of +1, it has 1 C at 1.12 Å. At a charge of −1, it has 1 Al at 1.72 Å.", "H₂ is taken as no richer than at 1000 K and 1 bar, and all else is at 0 K. Steam and hydrogen's other gaseous compounds are counted only as solids at 0 K, so in a crystal that hydrogen reduces easily the true formation energy is higher. With the Fermi level less than 1.44 eV above the valence-band top its energy is below zero, so it would form until it had pushed the Fermi level back."]}, "run_times": {"this_property": ["Our DFT code, r²SCAN single point (18 atoms, 48 k-points): 21 s on 4 vCPUs (Intel Xeon).", "Our DFT code, HSE06 single point with band energies (18 atoms, 32 k-points, bands at 2 k-points): 55 s on 16 vCPUs (Intel Xeon).", "Our DFT code, r²SCAN single point with band energies (18 atoms, 108 k-points, bands at 4 k-points): 9 s on 4 vCPUs (AMD EPYC).", "Our DFT code, r²SCAN DFPT Γ-point phonons, permittivity and Born charges with their ground state (18 atoms, 48 k-points, further k-points of its own for the field's response): 18 s on 16 vCPUs (AMD EPYC).", "pydefect, finite-size charge corrections, 12 runs: 2 to 3 s each on 4 vCPUs (AMD EPYC), summing to 35 s.", "Its runs, timed or not, include those on the perfect crystal, and any on an element, but not those behind its hull of competing phases."]}}